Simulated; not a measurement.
{"formula": "BiCu3S4", "space_group": "I-42m", "property": "band gap", "method": {"name": "HSE06, without phonons or spin–orbit coupling", "program": "dft", "known_error": "In our tests HSE06 closed several narrow gaps, of up to 0.3 eV, and an optical one of 0.75 eV. A zero can also be false where the real crystal has a lower symmetry."}, "notes": ["The calculation keeps the crystal's symmetry, so it could miss a gap that needs orbitals or charges to order, or atoms to pair."], "structure": {"cell": {"a": 5.479, "c": 10.768}, "sites": [["Bi", "2a", 0, 0, 0], ["Cu", "2b", 0, 0, 0.5], ["Cu", "4d", 0, 0.5, 0.25], ["S", "8i", 0.2212, 0.2212, 0.3613]], "relaxed_in": "r²SCAN", "starting_structure": "a guess, made by putting other elements into another crystal's structure, and relaxing or resizing it with learned potentials"}, "values": {"band_gap_eV": 0.0, "band_gap_with_spin_orbit_eV": null}, "ground_state": {"method": "r²SCAN", "program": "dft", "energy_above_hull_meV_per_atom": 35, "band_gap_eV": 0.0, "band_gap_with_spin_orbit_eV": 0.0, "magnetic_order": "none"}, "notes_on_the_results": {"notes": ["HSE06 with spin–orbit coupling wasn't run, since so plain a metal would have no gap with it either."]}, "run_times": {"this_property": ["HSE06 single point with band energies (8 atoms, 5×5×5 k-mesh, bands at 6 k-points): 3.2 min on 16 vCPUs (Intel Xeon).", "HSE06 single point (8 atoms, 5×5×5 k-mesh): 32 s on 16 vCPUs (AMD EPYC).", "Together these used 60 vCPU-minutes."]}}